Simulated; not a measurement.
{"property": "capture of carriers at a defect's level", "host": "silicon", "formula": "Si", "space_group": "Fd-3m", "defect": "C on a site of Si next to an interstitial Cu", "symbol": "C_Si–Cu_i", "level": "(0/-1)", "method": "Every value is calculated by DFT, and not measured, in our plane-wave PAW DFT code. Each is under its method's name: the screened hybrid HSE06; DD-r²SCAN, which is r²SCAN with a share of 1/ε∞ = 0.089 of unscreened exact exchange; the middle-range hybrid HISS; or plain r²SCAN, whose gap is too narrow. The cell has 216 sites, on r²SCAN's lattice, with a shifted 2×2×2 k-mesh and smooth cutoffs centred on 390 eV (HSE06 and HISS) and 450 eV (DD-r²SCAN and r²SCAN). Each charge's start came from a search of many sites, shapes and spins in r²SCAN and HSE06, on an earlier build. HSE06 relaxed those starts. To find two states that a downhill path joins, one charge's structure is then given the other charge and relaxed. Each method relaxed both states at those spins, and followed each along the line through the minima, with closed shells kept unpolarised. Lower electronic states were searched for at both minima's structures, and not at the other points. The points take a looser SCF tolerance than the default, which moved a test's energy by under 0.2 meV. Where the carrier leaves its orbital on the defect, the difference of the two curves is extended as a straight line. Levels have Kumagai and Oba's correction (Phys. Rev. B 89, 195205), and count from that method's own band edges. Cross-sections follow Alkauskas, Yan and Van de Walle (Phys. Rev. B 90, 075202), on each method's anharmonic curves. All take HSE06's electron–phonon coupling with the bands within 26 meV of the edge, uncorrected for the cell's charge, and a point charge's Sommerfeld factor at HSE06's harmonic mean mass. That analysis is by our own code. There is no spin–orbit coupling, dispersion term, vibrational entropy or narrowing of the gap by vibrations.", "lab_check": {"result": "This kind missed most of the marks that were set before it was compared with measurements. Only its levels passed. The figures are HSE06's, mostly for Si, Ge and GaN, and no gate oxide or silicon nitride was checked.", "levels": "Passed in HSE06 and DD-r²SCAN, and missed in the other two. 55 of 57 were found, and missed by 0.13 eV on average (10% of the gap), and by up to 0.67. DD-r²SCAN's missed by 0.13, HISS's by 0.18 and r²SCAN's by 0.28. Differences within a host missed by 0.14 eV, which is 90% of their mean size, though those over 0.2 eV had the right sign in 93% of pairs. The only three in oxides (Ga₂O₃ and ZnO) were all about 0.4 eV too shallow (34 to 71% of their depth). HSE06's gaps of GaN and AlN are 8% too narrow, and the other hybrids' 5 to 16% too wide. Oxides' gaps may be further off.", "relaxation_energies": "Missed. 20 were too large by 0.17 eV on average (53% of the measured mean), as an offset and not a factor, and the other hybrids' were larger still. In GaN about 0.07 eV of that comes from how the measured ones are defined. Changes within a host were good to 28%, and those over 0.1 eV had the right sign in 96% of pairs. Ten phonon energies were 37% too low, largely as they leave out the ions beyond the cell.", "light": "Missed. All 16 energies were too low, by 0.45 eV on average (17%; DD-r²SCAN's missed by 12% and HISS's by 11%) and by up to 1.3 in ZnO, though changes over 0.2 eV within a host all had the right sign. Ten widths in GaN were within 11% on average, but their order was unreliable.", "cross_sections": "Missed badly. 30 of 44 got a value. The 16 that release under three times their relaxation energy were off by a median factor of 10, and by up to 10⁵. The other 14 were off by a median factor of about 6,000, and by up to 10¹⁰ or more, nearly all too low, as were all 7 at attractive centres.", "barriers": "Missed. The cross-sections' own had a value for only 11, which missed by 0.02 eV on average, or as much as their size. Of the 16 classical barriers on the curves, 8 were under 0.1 eV, and the rest were 0.12 to 2.3 eV. So a high barrier or a small cross-section here doesn't show that the real capture is slow."}, "known_error": "A random sample, of 69 levels of 25 defects, was repeated in HSE06 in a cell about twice as large, at one k-point. In gaps over 2 eV the levels moved by 0.3% of the gap on average, the relaxation energies by 1.5% of their mean and the barriers by 5% of theirs. In narrower gaps those were 1.3%, 7% and 27%, the last mostly in a few cases. Cross-sections typically moved under twofold, but at worst by over 10⁵ (in Ge). By the later, fuller set of those repeats, about one in nine distances between the minima, and one in seven Huang–Rhys factors, moved by 10% or more. Searching 26 crossings in all coordinates changed their barriers by about 20% of their mean, and lowered 5 by over 0.1 eV. In a small cell, VASP's HSE06 repeated 172 sums of the two relaxation energies to 0.3% of their mean in the wider gaps, and to 0.5% in the narrower. In one more it ended in another electronic state, and was 55% higher. A barrier that rests on an extended curve is rough. Searching 61 defects again, with three times the random moves, found a lower state at 7 of their 183 stable charges (4%).", "definitions": "Q is the mass-weighted distance along the straight line from the higher charge's minimum (x = 0) to the lower's (x = 1). A charge's relaxation energy is its energy at the other's structure above its own minimum. Its phonon energy is from the cell's curvature along Q about that minimum, and its Huang–Rhys factor counts the phonons in its relaxation. A barrier on the curves is the least classical energy at which the two states meet, with the carrier at its band's edge. Tunnelling or a crossing off the line can make a real activation energy far lower, and a repulsive centre's field adds to it. Marcus's is (released − λ)²/4λ, for the mean relaxation energy λ, where the two are within twofold. A capture is inverted if it releases more than the final charge's relaxation energy. Light's energies are vertical ones, between the level and that band's edge. They're given where they lie in the gap and both charges keep the carrier on the defect, and don't show that it glows. A width is at half height, for a Gaussian. It takes one vibration along the line for all those in the cell, and so is narrower than they would give wherever soft and stiff ones both take part. A cross-section is for direct capture by many phonons alone, into one final structure, and is the coefficient over √(3kT/m), with the density-of-states mass. It leaves out capture through excited or hydrogen-like states, other vibrations, Auger capture and light, so a real one can be far larger. The carrier is taken to be in its band, though many oxides trap holes by themselves. A host's atom between the sites, with an empty site beside it, has sometimes just swung aside by about 1 Å, with its bonds whole. A small v is a vacancy.", "notes_with_values_in_HSE06_unless_they_name_another_method": ["Some of these results are doubtful; see the notes after them."], "band_gap_eV": {"HSE06": 1.14, "DD-r²SCAN": 1.15, "HISS": 1.42, "r²SCAN": 0.77}, "level_above_valence_band_eV": {"HSE06": 0.65, "DD-r²SCAN": 0.76, "HISS": 0.94, "r²SCAN": 0.54}, "distance_between_the_minima_u½Å": {"HSE06": 10.16, "DD-r²SCAN": 9.41, "HISS": 8.37, "r²SCAN": 11.13}, "longest_move_of_an_atom_Å": {"HSE06": 1.12, "DD-r²SCAN": 1.0, "HISS": 0.92, "r²SCAN": 1.21}, "states": [{"charge": 0, "net_spin_μB": 1, "structure_in_HSE06": "One Cu lies between the sites, with 1 C at 1.96 Å and 4 Si at 2.23 to 2.58 Å. One C lies 0.57 Å from a 4-fold site of Si, with 3 Si at 1.91 to 1.93 Å and 1 Cu at 1.96 Å. Those two atoms are 1.96 Å apart.", "relaxation_energy_eV": {"HSE06": 0.34, "DD-r²SCAN": 0.38, "HISS": 0.36, "r²SCAN": 0.4}, "phonon_energy_meV": {"HSE06": 9, "DD-r²SCAN": 10, "HISS": 9, "r²SCAN": 10}, "Huang_Rhys_factor": {"HSE06": 36.0, "DD-r²SCAN": 38.0, "HISS": 39.0, "r²SCAN": 38.0}}, {"charge": -1, "net_spin_μB": 0, "structure_in_HSE06": "One Si lies between the sites, with 1 Cu at 2.24 Å and 6 Si at 2.35 to 2.87 Å. One Cu lies 0.83 Å from a 4-fold site of Si, with 1 C at 1.96 Å and 4 Si at 2.24 to 2.86 Å. One C lies 0.42 Å from a 4-fold site of Si, with 3 Si at 1.92 Å and 1 Cu at 1.96 Å.", "relaxation_energy_eV": {"HSE06": 0.46, "DD-r²SCAN": 0.34, "HISS": 0.4, "r²SCAN": 0.29}, "phonon_energy_meV": {"HSE06": 12, "DD-r²SCAN": 11, "HISS": 11, "r²SCAN": 13}, "Huang_Rhys_factor": {"HSE06": 38.0, "DD-r²SCAN": 30.0, "HISS": 36.0, "r²SCAN": 23.0}}], "electron_capture": {"reaction": "C_Si–Cu_i(0) + e⁻ → C_Si–Cu_i(-1)", "centre": "neutral", "energy_released_eV": {"HSE06": 0.49, "DD-r²SCAN": 0.39, "HISS": 0.49, "r²SCAN": 0.23}, "barrier_on_the_curves_eV": {"HSE06": 0.01, "DD-r²SCAN": 0.02, "HISS": 0.02, "r²SCAN": 0.03}, "Marcus's_barrier_eV": {"HSE06": 0.01, "DD-r²SCAN": 0.0, "HISS": 0.01, "r²SCAN": 0.01}, "emitted_light_eV": {"DD-r²SCAN": 0.05, "HISS": 0.09}, "absorbed_light_that_frees_the_carrier_eV": {"HSE06": 0.83, "DD-r²SCAN": 0.77, "HISS": 0.84, "r²SCAN": 0.63}, "direct_multiphonon_cross_section_at_300_K_cm²": {"HSE06": 5.8e-14, "HISS": 2e-14}, "its_range_among_the_hybrids_in_decades": 0.5, "in_HSE06": {"coupling_eV_per_u½Å": 0.0066, "coupling_taken_at": "C_Si–Cu_i(-1)", "Sommerfeld_factor_at_300_K": 1.0, "coefficient_at_300_K_cm³_per_s": 1.2e-06, "cross_section_cm²": {"150 K": 9.2e-14, "450 K": 4.1e-14}, "its_activation_energy_near_300_K_eV": -0.02}}, "hole_capture": {"reaction": "C_Si–Cu_i(-1) + h⁺ → C_Si–Cu_i(0)", "centre": "attractive", "energy_released_eV": {"HSE06": 0.65, "DD-r²SCAN": 0.76, "HISS": 0.94, "r²SCAN": 0.54}, "barrier_rests_on_an_extended_curve_in": "HSE06, DD-r²SCAN, HISS and r²SCAN", "barrier_on_the_curves_eV": {"HSE06": "0.5 to 0.9, by where the extension begins", "DD-r²SCAN": "0.5 to 0.8, by where the extension begins", "HISS": "1.2 to over 2.5, by where the extension begins", "r²SCAN": 0.15}, "Marcus's_barrier_eV": {"HSE06": 0.04, "DD-r²SCAN": 0.11, "HISS": 0.21, "r²SCAN": 0.03}, "emitted_light_eV": {"HSE06": 0.31, "DD-r²SCAN": 0.38, "HISS": 0.58, "r²SCAN": 0.14}, "its_width_at_0_K_eV": {"HSE06": 0.07, "DD-r²SCAN": 0.08, "HISS": 0.09, "r²SCAN": 0.06}, "absorbed_light_that_frees_the_carrier_eV": {"HSE06": 1.11, "DD-r²SCAN": 1.1, "HISS": 1.33}, "no_cross_section": "The curves give none."}, "agreement_between_methods": {"the_level_lies": {"in the gap's upper half": "HSE06, DD-r²SCAN, HISS and r²SCAN"}, "the_electron's_capture_is": {"inverted": "HSE06, DD-r²SCAN and HISS", "not inverted": "r²SCAN"}, "the_hole's_capture_is": {"inverted": "HSE06, DD-r²SCAN, HISS and r²SCAN"}, "range_of_λ_among_the_hybrids_as_percent_of_its_mean": 11}, "atoms_in_HSE06": {"orbital_that_takes_the_carrier": "By Löwdin's projections at x = 0.5 and one k-point, which can make like atoms differ, it has 41% on Si4 (mostly p) and 6% on C1 (mostly p), and 9% on the half of the atoms that is furthest from the defect.", "bonds_and_near_distances_that_change_most_Å_from_0_to_-1": ["Si9–Cu1 3.753 → 2.856", "Si8–Cu1 3.750 → 2.854", "Si3–Cu1 2.575 → 2.967", "Si2–Cu1 2.578 → 2.968", "Si5–Cu1 2.477 → 2.693", "Si8–Si4 2.300 → 2.354"], "columns": "atom | place at x = 0, in Å from the defect's middle | move to x = 1, in Å | moments at x = 0 and 1, in μB", "nearest_atoms": ["C1 | -0.02 -0.69 0.69 | 0.09 0.08 -0.08 | 0.11 0.00", "Cu1 | 0.02 0.69 -0.69 | 1.10 -0.14 0.14 | 0.12 0.00", "Si1 | 1.40 -1.60 1.60 | -0.01 0.00 0.00 | 0.01 0.00", "Si2 | -0.95 -1.70 -0.67 | 0.04 0.09 -0.03 | 0.01 0.00", "Si3 | -0.95 0.67 1.69 | 0.04 0.03 -0.09 | 0.01 0.00", "Si4 | 2.09 1.28 -1.29 | 0.43 0.51 -0.51 | 0.28 0.00", "Si5 | 0.35 2.43 -2.43 | -0.07 -0.07 0.07 | 0.04 0.00", "Si6 | -2.31 2.23 0.39 | -0.01 0.01 0.00 | 0.00 0.00", "Si7 | -2.31 -0.40 -2.23 | -0.01 0.00 -0.01 | 0.00 0.00", "Si8 | 3.16 2.43 0.39 | -0.07 -0.05 0.02 | 0.03 0.00", "Si9 | 3.16 -0.40 -2.44 | -0.07 -0.02 0.05 | 0.03 0.00", "Si10 | 0.34 5.10 -5.10 | -0.01 0.00 0.00 | 0.03 0.00"]}, "curves_in_HSE06": {"columns": "x | Q in u½Å | the cell's energy in eV above its own minimum, of C_Si–Cu_i(0) | of C_Si–Cu_i(-1). Brackets mark a point that the curve leaves out, as one charge's electrons are changing their state there or before it, and a dash one that wasn't obtained.", "points": ["-1.07 | -10.90 | 2.340 | –", "-0.80 | -8.18 | 1.186 | (1.830)", "-0.54 | -5.45 | 0.470 | 1.104", "-0.27 | -2.73 | 0.101 | 0.678", "0.00 | 0.00 | 0.000 | 0.456", "0.10 | 1.02 | 0.010 | 0.405", "0.20 | 2.03 | 0.035 | 0.359", "0.30 | 3.05 | 0.069 | 0.315", "0.40 | 4.06 | 0.107 | 0.267", "0.50 | 5.08 | 0.143 | 0.215", "0.60 | 6.09 | 0.178 | 0.159", "0.70 | 7.11 | 0.211 | 0.104", "0.80 | 8.13 | 0.245 | 0.053", "0.90 | 9.14 | 0.286 | 0.015", "1.00 | 10.16 | 0.343 | 0.000", "1.27 | 12.88 | 0.672 | 0.168", "1.49 | 15.11 | (1.198) | 0.644", "1.69 | 17.18 | – | 1.395", "1.93 | 19.57 | – | 2.560"]}, "repeats": {"HSE06_in_64_sites_at_one_k_point": {"note": "An atom ended 0.4 Å from its start.", "level_above_valence_band_eV": 0.56, "distance_u½Å": 7.11, "relaxation_energies_eV": [0.26, 0.33], "barriers_eV": {"electron": 0.2, "hole": "not found, as too few points count"}, "sum_of_that_cell's_own_two_relaxation_energies_at_those_structures_eV": {"HSE06 in our DFT code": 0.585, "HSE06 in VASP 6.6.1, at 600 eV": 0.592}}}, "host_crystal": {"primitive_cell_Å": ["0.0000 2.7221 -2.7221", "-2.7221 -2.7221 0.0000", "0.0000 2.7221 2.7221"], "supercell_matrix": [[-3, -6, -3], [-3, 0, 3], [-3, 0, -3]], "nearest_image_Å": 16.3, "means_over_directions_in_HSE06": {"optical_permittivity": 11.22, "static_permittivity": 11.2}, "masses_of_one_band_and_valley_in_HSE06": {"electron": {"density_of_states": 0.32, "harmonic_mean": 0.26}, "hole": {"density_of_states": 0.57, "harmonic_mean": 0.22}}}, "notes_on_the_results": {"notes_with_values_in_HSE06_unless_they_name_another_method": ["This C_Si–Cu_i(0) lies 0.21 eV above the lowest that was found at that charge, and so is metastable. The level between the two charges' lowest states is at 0.86 eV from the valence band's edge.", "C_Si–Cu_i(0) is never the lowest charge (a negative U), by at least 0.07 eV: +1 and -1 are equal at 0.94 eV from the valence band's edge.", "In the search for starts this pair at 0 lay above its separated parts at every Fermi level, so there it isn't bound, and would last only while they can't move.", "In HSE06, DD-r²SCAN, HISS and r²SCAN an atom moves by over 0.6 Å, so one straight vibration describes the change only roughly.", "In DD-r²SCAN and r²SCAN an atom ended over 0.25 Å from its start, so the values are for another structure than HSE06's.", "In HISS the range of the hole's barrier includes an extension from a point at which two orbitals seem to mix, which tends to be too high."]}, "run_times": ["HSE06 relaxation and search for lower electronic states in our DFT code (217 atoms): 54 s on one H100.", "HSE06 relaxation and search for lower electronic states in our DFT code, 3 runs (217 atoms): 41 to 74 s each on one H200.", "HSE06 in our DFT code: both charges' relaxations, the points of both curves, and the searches for lower electronic states, 2 runs (65 to 217 atoms): 101 to 550 s each on one H200.", "HSE06 relaxation of the perfect supercell, and band edges in the primitive cell, in our DFT code, 2 runs (64 to 216 atoms): 14 to 16 s each on one H200.", "HSE06 electron–phonon couplings with the band edges in our DFT code (217 atoms): 367 s on one H200.", "DD-r²SCAN in our DFT code: both charges' relaxations, the points of both curves, and the searches for lower electronic states (217 atoms): 904 s on one H100.", "DD-r²SCAN relaxation of the perfect supercell, and band edges in the primitive cell, in our DFT code (216 atoms): 22 s on one H200.", "HISS in our DFT code: both charges' relaxations, the points of both curves, and the searches for lower electronic states (217 atoms): 586 s on one H200.", "HISS relaxation of the perfect supercell, and band edges in the primitive cell, in our DFT code (216 atoms): 29 s on one H200.", "r²SCAN in our DFT code: both charges' relaxations, the points of both curves, and the searches for lower electronic states (217 atoms): 5,129 s on 32 vCPUs (AMD EPYC).", "r²SCAN relaxation of the perfect supercell, and band edges in the primitive cell, in our DFT code (216 atoms): 46 s on 32 vCPUs (AMD EPYC)."]}